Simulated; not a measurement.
{"formula": "HfMnNiAl5", "space_group": "I4mm", "property": "orbital make-up of the electronic states", "method": {"name": "r²SCAN, with Löwdin's projections of the states", "program": "our DFT code", "known_error": "In our tests on 61 crystals, our DFT code and VASP agreed within 0.05 eV on a centre and 1 point on a share nine times in ten, but another choice of orbitals often changes a share by 10 to 60% of itself, and typically moves a centre by 0.1 eV, or by 0.3 for an early metal's d and 0.7 for a metal's p."}, "notes": ["Our DFT code projects the states on free atoms' orbitals, made orthogonal by Löwdin's method, and our own script averages over energy, so counts and shares are approximate.", "A shell's centre is the mean energy of the middle 80% of its filled states, over all its element's atoms, and its marks are the means around their 10% and 90% points. Its count includes its share of the bonds, so a formally empty shell has one too.", "Energies are from the Fermi level, and states are counted down to −12 eV, or −17 for Hf 5d and Al 3p. A shell may have gaps between its marks, so its centre is a mean and needn't be a level. Weight in a distant band can pull a mark far out, and the centre too.", "Densities of states are of both spins, and are converged to about 5%, except beside narrow peaks and in dips. Those at the Fermi level are averaged over about 0.1 eV, so beside a steep edge they take in its tail.", "The rest of the states lies in shells that aren't named, such as most elements' outer s, or in no orbital, as between the atoms. Most metals' empty p shells aren't projected on, so their neighbours' counts and shares take in part of that weight.", "These states are calculated without spin–orbit coupling, which would split Hf 5d.", "The remaining notes are on the crystal's structure and ground state.", "r²SCAN can give a metal moments that are too large, or that the real one lacks, and can choose the wrong order."], "values": {"filled_shells": {"Hf 5d": {"electrons_per_atom": 3.6, "centre_eV": -2.55, "lower_mark_eV": -6.0, "upper_mark_eV": -0.6}, "Mn 3d": {"electrons_per_atom": 5.9, "centre_eV": -2.71, "lower_mark_eV": -4.6, "upper_mark_eV": -0.7}, "Ni 3d": {"electrons_per_atom": 8.9, "centre_eV": -2.38, "lower_mark_eV": -3.8, "upper_mark_eV": -1.2}, "Al 3p": {"electrons_per_atom": 2.2, "centre_eV": -4.0, "lower_mark_eV": -8.0, "upper_mark_eV": -1.1}}, "states_at_the_fermi_level_per_eV_per_atom": 0.56, "mean_states_per_eV_per_atom_in_ranges_from_the_fermi_level": {"−1.5 to 0 eV": 0.46, "−0.3 to 0 eV": 0.46, "0 to 0.3 eV": 0.49, "0 to 1.5 eV": 0.43}, "shares_at_the_fermi_level_percent": {"Mn 3d": 36, "Al 3p": 23, "Ni 3d": 16, "Hf 5d": 15, "the rest": 10}, "states_at_the_fermi_level_per_eV_per_atom_of_its_element": {"Hf 5d": 0.67, "Mn 3d": 1.62, "Ni 3d": 0.73, "Al 3p": 0.21}}, "structure": {"cell": {"a": 3.987, "c": 14.912}, "sites": [["Hf", "2a", 0, 0, 0], ["Mn", "2a", 0, 0, 0.2406], ["Ni", "2a", 0, 0, 0.7548], ["Al", "2a", 0, 0, 0.4924], ["Al", "4b", 0, 0.5, 0.1386], ["Al", "4b", 0, 0.5, 0.354]], "relaxed_in": "r²SCAN", "starting_structure": "a calculated one from the Open Quantum Materials Database"}, "ground_state": {"method": "r²SCAN", "program": "our DFT code", "energy_above_hull_meV_per_atom": 60, "magnetic_order": "ferromagnetic"}, "notes_on_the_results": {"notes": ["Within 1.5 eV of the Fermi level the density of states, per eV and atom and averaged over about 0.1 eV, is highest (0.64) at the lower end of that range. Within 1.5 eV of the Fermi level it is lowest (0.29) at +0.75 eV."]}, "run_times": {"this_property": ["Our DFT code, r²SCAN single point with density of states (8 atoms, 9×9×9 k-mesh, 17×17×17 k-mesh for the density of states, spin-polarised): 86 s on 16 vCPUs (AMD EPYC)."]}}